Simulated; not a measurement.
{"material": "amorphous SiO₂/largely crystalline HfO₂ with an oxide layer of 75% V and 25% Be", "family": "dipole layers between amorphous silica and largely crystalline hafnia", "design": {"dopant": "Be", "codopant": "V", "share": 75}, "added_cations_1e14_per_cm2": {"Be": 1.81, "V": 5.44}, "method": "Learned potentials made this structure. NEP89 quenched the two films, and PET-MAD relaxed them, and then, with every mass set to 25 u, melted the middle of the stack at 5000 K, held it at 3200 K for 4.5 ps, cooled it to 1400 K in 9 ps and then to 100 K, and relaxed it. r²SCAN at 500 eV (PAW, Γ point, dipole correction) then relaxed it for up to 12 steps, towards 0.12 eV/Å. Atoms tagged 0 stayed where the potentials put them, and those tagged 2 moved as one body. The undoped stacks' and crystalline oxides' values were calculated beforehand in the DFT code, with the same PAW files. A threshold shift is the vacuum step of a blank, which is the same stack with a layer of HfO₂, less this stack's.", "check_against_measurements": "This method missed its check: for six elements, differences between mean shifts were 0.32 V off, where 0.25 was allowed and predicting no change gives 0.44. That supports a large change's direction, and not its size. The other quantities are unchecked. No measured shift was compared for Be. No measured shift was compared for V.", "limits": "There is no silicon channel, gate metal or fixed charge, and the layer was put at the interface by hand. The potentials have no explicit long-range electrostatics. PET-MAD's energies favour large dipoles more than r²SCAN's do, so it probably exaggerates differences between layers. The slab's free faces can set its gap. The melt's height is fixed by an assumed volume for each oxide, which the added thickness mostly repeats.", "note": "This is one small glass. Its step scatters from glass to glass by 0.6 to 1.2 V, depending on the layer, so only the mean of many is a prediction. A state's shares are as the DFT code divides it among the atoms, and another division would give other shares.", "zero_of_the_shifts": "The blank only adds HfO₂ to HfO₂, which should shift nothing, yet its vacuum step lies 0.26 ± 0.05 V from that of the stack with no layer, for an unknown cause. So the zero of these shifts is unsure by about that much, and those from the blank were mostly more negative than the measured ones.", "threshold_shift_of_all_cells_V": {"mean": 0.0, "standard_error": 0.072, "cells": 127, "mean_from_the_stack_with_no_layer": 0.265}, "r2SCAN": {"vacuum_step_hafnia_less_silica_eV": -1.091, "slab_gap_eV": 1.597, "highest_filled_state_shares": {"O": 0.95, "Si": 0.0, "Hf": 0.05, "V": 0.0, "Be": 0.0}, "lowest_empty_state_shares": {"O": 0.24, "Si": 0.0, "Hf": 0.02, "V": 0.74, "Be": 0.0}, "threshold_shift_V": -0.428, "largest_force_left_eV_per_angstrom": 0.225, "dopants": {"Be": {"effective_coordination_number": 2.7, "oxygen_bond_angstrom": 1.545, "share_of_its_oxygens_on_Si": 0.5, "share_of_its_oxygens_on_Hf": 0.5}, "V": {"effective_coordination_number": 3.97, "oxygen_bond_angstrom": 1.74, "share_of_its_oxygens_on_Si": 0.13, "share_of_its_oxygens_on_Hf": 0.74}}, "Si_O_Si_bridges": 44, "oxygens_on_one_Si": 8, "O_O_bonds": 0}, "structure_from_the_learned_potentials": {"cell_angstrom": [10.5, 10.5, 30.0], "elements": "O Si O Si O O O Si O O Si Si O O Si Si O Si O Si O O O O O O Si O O Si Si O Si O O O O O O O O O Si O Si Si Si Si O O O O O O O O Si Si O O O O Si Si O O Si O O O O Si O O Hf O Hf O O O O O O O Hf Hf O Hf O O O O O O O O O O O Hf O Hf O O O Hf Hf O Hf O Hf O O O O Hf O O O O O Hf Hf Hf O Hf O Hf O O O O O Hf Hf O Hf Hf Hf O Hf O Hf O O O V V O Be O O V O O O O O O O V O O O O Be O V V", "tags": "1001101011100111000101100011100111001000000110010111100010001011001111101211211111111112221221112222222121112221222121212221111122212112222111221111111111111111111111111", "positions_angstrom": [[2.664, 5.918, 16.637], [8.084, 5.656, 6.91], [2.458, 1.23, 8.107], [1.932, 2.895, 14.326], [4.1, 5.985, 10.165], [4.621, 7.228, 5.815], [2.67, 2.949, 10.136], [8.967, 0.831, 7.495], [3.971, 6.904, 12.568], [5.384, 8.153, 10.783], [3.17, 3.134, 11.647], [7.81, 8.662, 7.112], [7.625, 8.585, 8.745], [8.46, 6.735, 10.949], [3.125, 6.156, 11.435], [6.466, 9.036, 9.874], [8.011, 5.58, 8.539], [2.859, 3.557, 6.077], [8.404, 7.239, 6.583], [8.225, 6.477, 12.54], [5.014, 1.647, 7.553], [8.999, 7.5, 13.499], [8.652, 0.167, 16.775], [6.356, 9.006, 6.48], [0.539, 3.223, 8.275], [4.599, 8.04, 8.279], [6.241, 2.361, 11.524], [9.359, 4.355, 10.404], [6.62, 6.693, 12.725], [5.016, 5.669, 6.229], [3.93, 6.607, 8.705], [7.313, 9.37, 11.206], [1.23, 7.383, 9.531], [2.849, 4.674, 11.958], [9.648, 1.973, 6.546], [4.716, 5.544, 7.807], [1.153, 0.925, 10.693], [10.43, 6.488, 9.263], [6.643, 5.344, 6.145], [5.637, 10.237, 9.068], [2.336, 6.854, 8.463], [2.965, 3.714, 7.689], [6.07, 1.26, 8.7], [7.224, 3.598, 11.787], [5.388, 7.682, 12.365], [10.417, 3.417, 6.756], [4.815, 8.59, 6.749], [8.774, 8.71, 14.55], [9.85, 0.458, 8.789], [9.616, 10.167, 11.238], [9.798, 2.509, 12.133], [7.137, 1.134, 12.107], [1.805, 6.996, 11.023], [3.967, 4.629, 5.482], [7.546, 1.38, 8.053], [0.984, 8.976, 9.354], [8.224, 10.386, 12.048], [3.644, 0.997, 6.964], [3.87, 9.921, 6.534], [9.304, 4.615, 6.525], [4.675, 2.637, 12.052], [1.226, 3.705, 5.774], [9.055, 5.803, 9.761], [8.864, 3.773, 11.843], [8.76, 9.914, 6.707], [3.258, 1.998, 5.718], [0.197, 10.334, 10.008], [8.57, 10.042, 13.596], [5.976, 2.238, 9.944], [8.883, 5.028, 12.91], [10.149, 8.576, 19.427], [2.073, 2.758, 8.641], [8.438, 2.501, 20.865], [3.26, 9.15, 22.696], [1.06, 7.295, 16.463], [8.409, 7.731, 20.864], [1.507, 8.036, 22.981], [1.456, 5.315, 20.438], [1.567, 0.068, 20.668], [5.191, 2.542, 18.436], [3.413, 10.294, 18.727], [5.098, 5.317, 20.756], [4.964, 2.658, 20.833], [2.71, 2.188, 18.591], [3.278, 1.119, 20.331], [3.295, 6.387, 20.42], [5.08, 0.07, 20.614], [10.258, 0.123, 24.084], [8.507, 4.221, 24.51], [5.006, 4.22, 24.518], [3.538, 4.673, 19.048], [8.509, 1.415, 24.459], [1.51, 9.475, 24.508], [4.911, 7.834, 20.911], [7.679, 2.167, 18.605], [10.154, 3.092, 19.153], [10.257, 9.151, 22.695], [8.506, 9.473, 24.51], [5.007, 6.663, 24.46], [3.259, 5.37, 24.086], [10.255, 1.373, 22.5], [3.26, 0.12, 24.087], [1.505, 6.664, 24.453], [8.596, 10.475, 20.48], [1.504, 1.416, 24.457], [10.262, 1.331, 20.352], [10.341, 6.659, 20.179], [8.79, 5.326, 19.848], [6.758, 0.121, 24.086], [3.26, 3.901, 22.695], [8.506, 2.785, 22.984], [6.562, 10.169, 18.64], [6.754, 3.902, 22.697], [3.259, 1.374, 22.504], [5.008, 9.472, 24.514], [6.767, 10.061, 16.653], [6.752, 6.624, 22.504], [3.256, 7.738, 18.917], [6.755, 9.152, 22.694], [1.548, 2.576, 20.808], [10.257, 6.623, 22.5], [8.506, 8.036, 22.984], [6.756, 5.37, 24.088], [4.988, 8.91, 19.207], [1.052, 3.885, 17.096], [1.635, 9.145, 19.216], [4.906, 6.326, 15.2], [3.929, 1.832, 16.899], [1.51, 4.222, 24.51], [3.259, 6.624, 22.503], [5.011, 1.414, 24.462], [0.556, 6.563, 18.223], [8.509, 6.662, 24.454], [1.604, 3.797, 19.124], [6.884, 6.314, 20.309], [10.259, 3.899, 22.695], [5.008, 8.034, 22.985], [1.509, 2.785, 22.983], [10.259, 5.37, 24.083], [1.611, 7.784, 20.85], [6.893, 1.039, 20.29], [6.712, 4.486, 19.116], [5.007, 2.784, 22.987], [6.756, 1.376, 22.502], [0.461, 0.878, 15.844], [5.2, 8.72, 13.66], [10.358, 10.349, 16.858], [5.083, 3.87, 19.51], [0.213, 0.45, 18.55], [8.909, 9.016, 20.144], [4.374, 3.793, 16.405], [8.868, 4.005, 17.106], [3.702, 5.11, 15.636], [2.743, 1.916, 15.292], [5.455, 0.914, 16.128], [0.356, 3.207, 14.65], [5.0, 8.762, 16.639], [6.371, 7.429, 18.84], [7.445, 8.599, 15.449], [2.818, 8.052, 15.181], [10.317, 4.176, 16.041], [10.084, 8.68, 15.559], [1.309, 9.106, 17.217], [10.427, 5.771, 15.565], [2.703, 4.355, 14.422], [0.626, 1.858, 11.768], [2.028, 2.418, 12.699], [4.472, 8.056, 15.169], [8.464, 3.624, 18.813]]}, "structure_after_r2SCAN": {"cell_angstrom": [10.5, 10.5, 30.0], "elements": "O Si O Si O O O Si O O Si Si O O Si Si O Si O Si O O O O O O Si O O Si Si O Si O O O O O O O O O Si O Si Si Si Si O O O O O O O O Si Si O O O O Si Si O O Si O O O O Si O O Hf O Hf O O O O O O O Hf Hf O Hf O O O O O O O O O O O Hf O Hf O O O Hf Hf O Hf O Hf O O O O Hf O O O O O Hf Hf Hf O Hf O Hf O O O O O Hf Hf O Hf Hf Hf O Hf O Hf O O O V V O Be O O V O O O O O O O V O O O O Be O V V", "tags": "1001101011100111000101100011100111001000000110010111100010001011001111101211211111111112221221112222222121112221222121212221111122212112222111221111111111111111111111111", "positions_angstrom": [[2.745, 6.137, 16.458], [8.084, 5.656, 6.91], [2.458, 1.23, 8.107], [2.064, 3.037, 14.306], [4.099, 5.988, 10.163], [4.621, 7.228, 5.815], [2.676, 2.931, 10.129], [8.967, 0.831, 7.495], [4.003, 6.909, 12.558], [5.424, 8.108, 10.728], [3.187, 3.172, 11.625], [7.81, 8.662, 7.112], [7.625, 8.585, 8.745], [8.459, 6.742, 10.936], [3.124, 6.184, 11.429], [6.473, 9.041, 9.856], [8.011, 5.58, 8.539], [2.859, 3.557, 6.077], [8.404, 7.239, 6.583], [8.234, 6.502, 12.526], [5.014, 1.647, 7.553], [8.979, 7.581, 13.445], [8.793, 0.488, 16.437], [6.356, 9.006, 6.48], [0.539, 3.223, 8.275], [4.599, 8.04, 8.279], [6.257, 2.427, 11.494], [9.39, 4.373, 10.411], [6.627, 6.676, 12.71], [5.016, 5.669, 6.229], [3.93, 6.607, 8.705], [7.286, 9.415, 11.194], [1.23, 7.388, 9.526], [2.784, 4.702, 11.9], [9.648, 1.973, 6.546], [4.716, 5.544, 7.807], [1.153, 0.923, 10.711], [10.43, 6.488, 9.263], [6.643, 5.344, 6.145], [5.637, 10.237, 9.068], [2.336, 6.854, 8.463], [2.965, 3.714, 7.689], [6.07, 1.26, 8.7], [7.259, 3.648, 11.761], [5.421, 7.677, 12.308], [10.417, 3.417, 6.756], [4.815, 8.59, 6.749], [8.792, 8.808, 14.48], [9.85, 0.458, 8.789], [9.602, 10.165, 11.207], [9.825, 2.529, 12.137], [7.142, 1.193, 12.066], [1.816, 7.042, 11.022], [3.967, 4.629, 5.482], [7.546, 1.38, 8.053], [0.984, 8.976, 9.354], [8.216, 10.442, 12.0], [3.644, 0.997, 6.964], [3.87, 9.921, 6.534], [9.304, 4.615, 6.525], [4.708, 2.731, 12.027], [1.226, 3.705, 5.774], [9.058, 5.807, 9.756], [8.898, 3.798, 11.849], [8.76, 9.914, 6.707], [3.258, 1.998, 5.718], [0.206, 10.338, 10.003], [8.565, 10.14, 13.548], [5.982, 2.268, 9.922], [8.908, 5.061, 12.921], [10.219, 9.048, 19.031], [2.073, 2.758, 8.641], [8.446, 3.062, 20.487], [3.303, 9.71, 22.366], [1.2, 7.607, 16.255], [8.464, 8.288, 20.518], [1.551, 8.596, 22.651], [1.545, 5.857, 20.223], [1.642, 0.642, 20.316], [5.496, 2.706, 18.455], [3.548, 10.936, 18.28], [5.19, 5.755, 20.438], [4.844, 3.278, 20.576], [2.924, 2.884, 18.414], [3.38, 1.712, 20.06], [3.362, 6.939, 20.124], [5.128, 0.567, 20.294], [10.302, 0.682, 23.754], [8.55, 4.78, 24.18], [5.049, 4.78, 24.187], [3.628, 5.308, 18.732], [8.553, 1.974, 24.129], [1.553, 10.034, 24.178], [4.979, 8.313, 20.578], [7.89, 2.634, 18.185], [10.242, 3.636, 18.85], [10.3, 9.71, 22.365], [8.55, 10.032, 24.18], [5.05, 7.223, 24.13], [3.302, 5.93, 23.756], [10.298, 1.933, 22.169], [3.303, 0.679, 23.757], [1.548, 7.224, 24.123], [8.687, 11.03, 20.06], [1.547, 1.976, 24.126], [10.322, 1.866, 19.989], [10.386, 7.167, 19.902], [8.814, 5.847, 19.569], [6.801, 0.68, 23.756], [3.304, 4.46, 22.365], [8.549, 3.344, 22.654], [6.678, 10.618, 18.341], [6.797, 4.461, 22.366], [3.303, 1.933, 22.174], [5.052, 10.031, 24.183], [6.91, 10.424, 16.38], [6.796, 7.184, 22.174], [3.3, 8.314, 18.616], [6.798, 9.712, 22.364], [1.576, 3.14, 20.502], [10.301, 7.182, 22.17], [8.55, 8.595, 22.654], [6.8, 5.929, 23.758], [5.065, 9.407, 18.878], [1.082, 4.248, 16.831], [1.681, 9.712, 18.906], [5.058, 6.616, 15.22], [4.133, 2.006, 16.877], [1.554, 4.782, 24.18], [3.302, 7.183, 22.172], [5.054, 1.974, 24.132], [0.658, 6.834, 17.99], [8.552, 7.221, 24.124], [1.663, 4.4, 18.85], [6.954, 6.81, 19.998], [10.302, 4.458, 22.365], [5.051, 8.593, 22.655], [1.553, 3.344, 22.652], [10.302, 5.93, 23.753], [1.654, 8.342, 20.517], [6.897, 1.608, 19.876], [6.713, 4.948, 18.715], [5.05, 3.343, 22.657], [6.8, 1.935, 22.172], [0.56, 1.023, 15.3], [5.288, 8.831, 13.498], [10.497, 10.673, 16.494], [5.09, 4.386, 19.144], [0.376, 0.953, 18.136], [8.971, 9.555, 19.749], [4.545, 4.109, 16.468], [8.966, 4.554, 16.81], [3.862, 5.32, 15.555], [2.838, 2.127, 15.364], [5.677, 1.34, 15.87], [0.494, 3.48, 14.475], [5.059, 9.214, 16.461], [6.426, 7.908, 18.527], [7.488, 8.731, 15.41], [2.952, 8.272, 15.024], [10.414, 4.582, 15.733], [10.138, 8.874, 15.426], [1.436, 9.476, 16.912], [10.682, 6.143, 15.201], [2.947, 4.452, 14.345], [0.659, 1.868, 11.798], [2.11, 2.44, 12.714], [4.606, 8.313, 15.068], [8.534, 4.123, 18.49]]}, "run_times": ["melt and quench of 2 cells with the learned potential PET-MAD, 64 runs (169 atoms): 3,076 to 5,686 s each on 4 vCPUs (AMD EPYC, Intel Xeon).", "r²SCAN relaxation, 127 runs (169 atoms): 107 to 1,197 s each on 16 vCPUs (AMD EPYC, Intel Xeon).", "HSE06 single point, 4 runs (169 atoms): 589 to 665 s each on 16 vCPUs (AMD EPYC)."]}